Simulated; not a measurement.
{"formula": "Fe2Pt8Cu", "space_group": "C2/m", "property": "electric field gradients and quadrupole couplings", "method": {"name": "r²SCAN", "program": "dft", "known_error": "These runs use the DFT code's usual PAW data, as the ground state did."}, "notes": ["The gradients are for atoms at rest. Vzz is the tensor's principal value of largest size. A coupling is the size of eQVzz/h, for the isotope's tabulated quadrupole moment Q (Stone, IAEA, INDC(NDS)-0833, 2021). A site's number counts its element's sites in the structure's order.", "Spin–orbit coupling is left out, which can move the gradients at and beside Pt. In our tests it moved some heavy elements' by next to nothing, and Bi's in Bi₂Se₃ by over half.", "The gradients are those of the magnetic state, whose order, uneven filling of the orbitals or slight distortion can give a site a gradient or an asymmetry that the structure's symmetry forbids. Where it makes a site's atoms differ, the largest is given. An NQR line leaves out the hyperfine field of that order, which would split it.", "The remaining notes are on the crystal's structure and ground state.", "r²SCAN puts the magnetic metals Cr, Fe and Co too low in energy beside many of their compounds, so one that has been made can seem unstable, most of all where that element is among its competing phases.", "r²SCAN can give a metal moments that are too large, or that the real one lacks, and can choose the wrong order."], "caution": "Some of these results are doubtful; see the notes after them.", "structure": {"cell": {"a": 13.849, "b": 3.902, "c": 6.175, "beta": 106.06}, "sites": [["Fe", "4i", 0.2736, 0, 0.3509], ["Pt", "4i", 0.0987, 0, 0.4594], ["Pt", "4i", 0.1803, 0, 0.9171], ["Pt", "4i", 0.358, 0, 0.8014], ["Pt", "4i", 0.4538, 0, 0.2714], ["Cu", "2a", 0, 0, 0]], "relaxed_in": "r²SCAN", "starting_structure": "a calculated one from the Alexandria database"}, "values": {"sites": {"Fe": {"Vzz_1e21_V_per_m2": -1.27, "asymmetry": 0.17}, "Pt1": {"Vzz_1e21_V_per_m2": 5.41, "asymmetry": 0.06, "Vzz_axis": "at 52° to its shortest bond (to Fe)"}, "Pt2": {"Vzz_1e21_V_per_m2": 1.49, "asymmetry": 0.55, "Vzz_axis": "at 37° to its shortest bond (to Fe)"}, "Pt3": {"Vzz_1e21_V_per_m2": -6.26, "asymmetry": 0.69, "Vzz_axis": "at 81° to its shortest bond (to Fe)"}, "Pt4": {"Vzz_1e21_V_per_m2": -3.69, "asymmetry": 0.79, "Vzz_axis": "at 20° to its shortest bond (to Fe)"}, "Cu": {"Vzz_1e21_V_per_m2": 0.42, "asymmetry": 0.57, "isotope": "63Cu", "quadrupole_coupling_size_MHz": 2.22, "highest_NQR_line_MHz": 1.17}}}, "ground_state": {"method": "r²SCAN", "program": "dft", "energy_above_hull_meV_per_atom": 48, "magnetic_order": "ferromagnetic"}, "notes_on_the_results": {"notes": ["By Löwdin's projections in the DFT code, Pt1's d orbitals hold 9.02 electrons, and dxy + dx²−y² − (dxz + dyz)/2 − dz² is −0.04, with z along the axis of Vzz; Pt3's d orbitals hold 9.03 electrons, and dxy + dx²−y² − (dxz + dyz)/2 − dz² is +0.05, with z along the axis of Vzz; Pt4's d orbitals hold 9.04 electrons, and dxy + dx²−y² − (dxz + dyz)/2 − dz² is 0.00, with z along the axis of Vzz. These counts move charge from anions to cations, so they compare only between sites with like neighbours, and to about 0.03 electron. A positive imbalance makes Vzz more positive, but uneven p orbitals, which aren't counted, often outweigh it.", "The gradient at Pt1, Pt2, Pt3 and Pt4 is what is left of large parts that cancel.", "At Fe and Cu, a coarser mesh of k-points may change the gradient by up to a quarter, or by 0.04 × 10²¹ V/m² where it is small.", "We haven't compared a gradient at Pt1, Pt2, Pt3 and Pt4 with measurement, so the known error doesn't cover it."]}, "run_times": {"this_property": ["r²SCAN single point with electric field gradients (11 atoms, 1,280 k-points, spin-polarised): 2.1 min on 16 vCPUs (Intel Xeon).", "r²SCAN single point with electric field gradients on a coarser k-mesh as a check (11 atoms, 600 k-points, spin-polarised): 2.5 min on 16 vCPUs (Intel Xeon).", "r²SCAN single point (11 atoms, 588 k-points, spin-polarised): 90 s on 16 vCPUs (Intel Xeon).", "Together these used 98 vCPU-minutes."]}}